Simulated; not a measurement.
{"series": "Ions by the loss of Cp from TiCpHₙ, in the gas", "what_changes": "the number of H ligands, n", "about": "These values are gathered from the members' own records, and the series may have further members that aren't given here. A pair of members is compared in the methods that have both. The methods disagree on it if two put it in opposite orders, each by more than any stated margin, and it's otherwise too close to tell if one is within that margin. Signs are counted likewise. A percentage is null where the mean size is within the margin. Agreement between methods doesn't show that they're right.", "quantities": [{"quantity": "the threshold at 0 K of dissociative attachment, with the electron on what is lost, in eV", "methods_and_checks": ["A threshold is the least energy that an electron has to bring for the parts at rest, with no barrier or resonance calculated, and a negative one means that the step gives out energy. Single points in PySCF, in a triple-zeta basis with diffuse functions (quadruple zeta for CCSD(T)), on ωB97X-D3(BJ) structures, with a shared spin–orbit shift and, unless the value is vertical, zero-point energy. A member may never have been made. Each ion has the lowest form that any start reached. Other isomers weren't searched for, and may lie lower. Thresholds of attachment aren't checked against measurements."], "members": [{"member": "e⁻ + TiCp → Ti + Cp⁻", "note": "The methods disagree on the spin of Ti: the quintet is lower in r²SCAN-D4, by up to 0.37 eV. The relaxed Ti is taken as the triplet in every method. The doublet of TiCp lies too close to its quartet to be sure of its spin.", "ωB97M-V": 1.6, "PBE0-D3(BJ)": 2.06, "r²SCAN-D4": 2.38, "B2GP-PLYP-D3(BJ)": 1.66, "CCSD(T)": 1.79}, {"member": "e⁻ + TiCpH → TiH + Cp⁻", "ωB97M-V": 2.59, "PBE0-D3(BJ)": 2.53, "r²SCAN-D4": 2.47, "B2GP-PLYP-D3(BJ)": 2.66, "CCSD(T)": 2.88}, {"member": "e⁻ + TiCpH2 → TiH2 + Cp⁻", "note": "ωB97M-V is 0.36 eV from CCSD(T) for this value, so the main value is unsure.", "ωB97M-V": 2.26, "PBE0-D3(BJ)": 2.3, "r²SCAN-D4": 2.33, "B2GP-PLYP-D3(BJ)": 2.39, "CCSD(T)": 2.62}, {"member": "e⁻ + TiCpH3 → TiH3 + Cp⁻", "note": "ωB97M-V is 0.44 eV from CCSD(T) for this value, so the main value is unsure.", "ωB97M-V": 2.02, "PBE0-D3(BJ)": 2.14, "r²SCAN-D4": 2.29, "B2GP-PLYP-D3(BJ)": 2.32, "CCSD(T)": 2.46}], "agreement": {"margin": 0.05, "all methods": {"on_each_member's_sign": {"agree": 4, "disagree": 0}, "on_each_pair's_order": {"agree": 3, "disagree": 1, "too_close_to_tell": 2}}, "PBE0-D3(BJ) against ωB97M-V": {"on_each_member's_sign": {"agree": 4, "disagree": 0}, "on_each_pair's_order": {"agree": 6, "disagree": 0}, "mean_difference": 0.14, "mean_absolute_difference_as_percent_of_the_mean_size": 8.0, "mean_absolute_difference_in_changes_between_members_as_percent_of_their_mean_size": 51.1}, "r²SCAN-D4 against ωB97M-V": {"on_each_member's_sign": {"agree": 4, "disagree": 0}, "on_each_pair's_order": {"agree": 3, "disagree": 1, "too_close_to_tell": 2}, "mean_difference": 0.25, "mean_absolute_difference_as_percent_of_the_mean_size": 14.6, "mean_absolute_difference_in_changes_between_members_as_percent_of_their_mean_size": 90.3}, "B2GP-PLYP-D3(BJ) against ωB97M-V": {"on_each_member's_sign": {"agree": 4, "disagree": 0}, "on_each_pair's_order": {"agree": 6, "disagree": 0}, "mean_difference": 0.14, "mean_absolute_difference_as_percent_of_the_mean_size": 6.6, "mean_absolute_difference_in_changes_between_members_as_percent_of_their_mean_size": 24.3}, "CCSD(T) against ωB97M-V": {"on_each_member's_sign": {"agree": 4, "disagree": 0}, "on_each_pair's_order": {"agree": 6, "disagree": 0}, "mean_difference": 0.32, "mean_absolute_difference_as_percent_of_the_mean_size": 15.1, "mean_absolute_difference_in_changes_between_members_as_percent_of_their_mean_size": 25.5}}}, {"quantity": "the threshold at 0 K of dissociative ionisation, in eV", "methods_and_checks": ["A threshold is the least energy that an electron has to bring for the parts at rest, with no barrier or resonance calculated, and a negative one means that the step gives out energy. Single points in PySCF, in a triple-zeta basis with diffuse functions (quadruple zeta for CCSD(T)), on ωB97X-D3(BJ) structures, with a shared spin–orbit shift and, unless the value is vertical, zero-point energy. A member may never have been made. Each ion has the lowest form that any start reached. Other isomers weren't searched for, and may lie lower. The check that follows covers only the members that are marked as within it. On 16 measured thresholds of dissociative ionisation (of halomethanes, three hydrides and three carbonyls), ωB97M-V is off by a mean of 0.25 eV (2.1%), which passes the limit of 3% that was set beforehand, as do its trends."], "members": [{"member": "e⁻ + TiCp → Ti⁺ + Cp + 2 e⁻", "note": "ωB97M-V is 0.70 eV from CCSD(T) for this value, so the main value is unsure. The doublet of TiCp lies too close to its quartet to be sure of its spin.", "ωB97M-V": 9.98, "PBE0-D3(BJ)": 10.2, "r²SCAN-D4": 10.18, "B2GP-PLYP-D3(BJ)": 10.31, "CCSD(T)": 10.68}, {"member": "e⁻ + TiCpH → TiH⁺ + Cp + 2 e⁻", "note": "ωB97M-V is 0.39 eV from CCSD(T) for this value, so the main value is unsure.", "ωB97M-V": 10.87, "PBE0-D3(BJ)": 10.96, "r²SCAN-D4": 11.01, "B2GP-PLYP-D3(BJ)": 11.02, "CCSD(T)": 11.26}, {"member": "e⁻ + TiCpH2 → TiH2⁺ (rearranged) + Cp + 2 e⁻", "note": "TiH2⁺ has 1 new H–H contact at a bonding distance (0.77 Å). So this value isn't comparable with an intact ion's. ωB97M-V is 0.60 eV from CCSD(T) for this value, so the main value is unsure.", "ωB97M-V": 10.95, "PBE0-D3(BJ)": 10.89, "r²SCAN-D4": 10.92, "B2GP-PLYP-D3(BJ)": 11.05, "CCSD(T)": 11.55}, {"member": "e⁻ + TiCpH3 → TiH3⁺ (rearranged) + Cp + 2 e⁻", "note": "TiH3⁺ has 1 new H–H contact at a bonding distance (0.77 Å). So this value isn't comparable with an intact ion's. ωB97M-V is 0.64 eV from CCSD(T) for this value, so the main value is unsure. CCSD(T) is unsure, since its triples move it by 0.76 eV for this value.", "ωB97M-V": 10.87, "PBE0-D3(BJ)": 10.91, "r²SCAN-D4": 11.18, "B2GP-PLYP-D3(BJ)": 11.17, "CCSD(T)": 11.51}], "agreement": {"margin": 0.05, "all methods": {"on_each_member's_sign": {"agree": 4, "disagree": 0}, "on_each_pair's_order": {"agree": 3, "disagree": 2, "too_close_to_tell": 1}}, "PBE0-D3(BJ) against ωB97M-V": {"on_each_member's_sign": {"agree": 4, "disagree": 0}, "on_each_pair's_order": {"agree": 3, "disagree": 1, "too_close_to_tell": 2}, "mean_difference": 0.0725, "mean_absolute_difference_as_percent_of_the_mean_size": 1.0, "mean_absolute_difference_in_changes_between_members_as_percent_of_their_mean_size": 30.6}, "r²SCAN-D4 against ωB97M-V": {"on_each_member's_sign": {"agree": 4, "disagree": 0}, "on_each_pair's_order": {"agree": 3, "disagree": 2, "too_close_to_tell": 1}, "mean_difference": 0.155, "mean_absolute_difference_as_percent_of_the_mean_size": 1.6, "mean_absolute_difference_in_changes_between_members_as_percent_of_their_mean_size": 37.1}, "B2GP-PLYP-D3(BJ) against ωB97M-V": {"on_each_member's_sign": {"agree": 4, "disagree": 0}, "on_each_pair's_order": {"agree": 3, "disagree": 1, "too_close_to_tell": 2}, "mean_difference": 0.22, "mean_absolute_difference_as_percent_of_the_mean_size": 2.1, "mean_absolute_difference_in_changes_between_members_as_percent_of_their_mean_size": 28.9}, "CCSD(T) against ωB97M-V": {"on_each_member's_sign": {"agree": 4, "disagree": 0}, "on_each_pair's_order": {"agree": 4, "disagree": 0, "too_close_to_tell": 2}, "mean_difference": 0.583, "mean_absolute_difference_as_percent_of_the_mean_size": 5.5, "mean_absolute_difference_in_changes_between_members_as_percent_of_their_mean_size": 33.3}}}, {"quantity": "the threshold at 0 K of dissociative attachment, with the electron on what remains, in eV", "methods_and_checks": ["A threshold is the least energy that an electron has to bring for the parts at rest, with no barrier or resonance calculated, and a negative one means that the step gives out energy. Single points in PySCF, in a triple-zeta basis with diffuse functions (quadruple zeta for CCSD(T)), on ωB97X-D3(BJ) structures, with a shared spin–orbit shift and, unless the value is vertical, zero-point energy. A member may never have been made. Each ion has the lowest form that any start reached. Other isomers weren't searched for, and may lie lower. Thresholds of attachment aren't checked against measurements."], "members": [{"member": "e⁻ + TiCp → Ti⁻ + Cp", "note": "ωB97M-V is 0.37 eV from CCSD(T) for this value, so the main value is unsure. The doublet of TiCp lies too close to its quartet to be sure of its spin.", "ωB97M-V": 3.33, "PBE0-D3(BJ)": 3.4, "r²SCAN-D4": 3.24, "B2GP-PLYP-D3(BJ)": 3.61, "CCSD(T)": 3.7}, {"member": "e⁻ + TiCpH → TiH⁻ + Cp", "ωB97M-V": 3.7, "PBE0-D3(BJ)": 3.7, "r²SCAN-D4": 3.62, "B2GP-PLYP-D3(BJ)": 3.87, "CCSD(T)": 3.86}, {"member": "e⁻ + TiCpH2 → TiH2⁻ + Cp", "note": "The doublet of TiH2⁻ lies too close to its quartet to be sure of its spin.", "ωB97M-V": 3.5, "PBE0-D3(BJ)": 3.37, "r²SCAN-D4": 3.34, "B2GP-PLYP-D3(BJ)": 3.72, "CCSD(T)": 3.84}, {"member": "e⁻ + TiCpH3 → TiH3⁻ + Cp", "note": "ωB97M-V is 0.57 eV from CCSD(T) for this value, so the main value is unsure. CCSD(T) is unsure, since its triples move it by 0.65 eV for this value.", "ωB97M-V": 2.59, "PBE0-D3(BJ)": 2.69, "r²SCAN-D4": 2.84, "B2GP-PLYP-D3(BJ)": 3.07, "CCSD(T)": 3.16}], "agreement": {"margin": 0.05, "all methods": {"on_each_member's_sign": {"agree": 4, "disagree": 0}, "on_each_pair's_order": {"agree": 4, "disagree": 0, "too_close_to_tell": 2}}, "PBE0-D3(BJ) against ωB97M-V": {"on_each_member's_sign": {"agree": 4, "disagree": 0}, "on_each_pair's_order": {"agree": 5, "disagree": 0, "too_close_to_tell": 1}, "mean_difference": 0.01, "mean_absolute_difference_as_percent_of_the_mean_size": 2.3, "mean_absolute_difference_in_changes_between_members_as_percent_of_their_mean_size": 21.7}, "r²SCAN-D4 against ωB97M-V": {"on_each_member's_sign": {"agree": 4, "disagree": 0}, "on_each_pair's_order": {"agree": 6, "disagree": 0}, "mean_difference": -0.02, "mean_absolute_difference_as_percent_of_the_mean_size": 4.4, "mean_absolute_difference_in_changes_between_members_as_percent_of_their_mean_size": 35.4}, "B2GP-PLYP-D3(BJ) against ωB97M-V": {"on_each_member's_sign": {"agree": 4, "disagree": 0}, "on_each_pair's_order": {"agree": 6, "disagree": 0}, "mean_difference": 0.287, "mean_absolute_difference_as_percent_of_the_mean_size": 8.8, "mean_absolute_difference_in_changes_between_members_as_percent_of_their_mean_size": 28.3}, "CCSD(T) against ωB97M-V": {"on_each_member's_sign": {"agree": 4, "disagree": 0}, "on_each_pair's_order": {"agree": 5, "disagree": 0, "too_close_to_tell": 1}, "mean_difference": 0.36, "mean_absolute_difference_as_percent_of_the_mean_size": 11.0, "mean_absolute_difference_in_changes_between_members_as_percent_of_their_mean_size": 36.0}}}]}